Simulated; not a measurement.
{"formula": "Li2CoW2O8", "space_group": "P-1", "property": "dielectric response", "method": {"name": "r²SCAN+U (U = 2.3 eV on Co and 3 eV on W) finite displacements for the vibrations and the Born charges, by forces and Berry phases, and HSE06 perturbation theory for the electronic permittivity, at 0 K, in its magnetic order", "program": "dft", "known_error": "In our tests of this method on magnetic insulators in which HSE06 gave a value, most of them with a U, the electronic permittivity was typically 5% from the measured one (12 crystals, whose mean errors reached 10%), and the static one typically 7% (15, many measured at room temperature, whose mean errors reached 21%)."}, "notes": ["Perturbation theory here doesn't take r²SCAN with spin, so the electronic permittivity is HSE06's, on the same structure.", "The indices and the reflectance, at normal incidence, hold well below the gap and above the vibrations, and the polarisability is by Clausius and Mossotti's relation. A single permittivity is a mean over directions, and the single index and the reflectance follow from the mean electronic permittivity. The principal indices are listed lowest first, and the birefringence is their spread.", "Tensors have x along a and y in the plane of a and b, and a Born tensor is that of the atom at its site's listed position, with a row for each direction of the field. An element's sites are numbered in the structure's order.", "The listed frequencies are harmonic, at Γ and transverse, with each degenerate set given once. Stability away from Γ wasn't calculated.", "The values leave out spin–orbit coupling.", "The remaining notes are on the crystal's structure and ground state.", "In our tests on oxides, the gap in r²SCAN with a U missed measured ones by 0.5 eV on average, and was about as often too wide as too narrow.", "r²SCAN+U can choose the wrong magnetic order, or give one to a crystal that really has none."], "values": {"static_permittivity": 14.0, "electronic_permittivity": 4.21, "ionic_permittivity": 9.77, "refractive_index": 2.05, "principal_refractive_indices": [2.003, 2.032, 2.116], "birefringence": 0.113, "reflectance_below_the_gap": 0.119, "electronic_polarisability_Å3_per_formula_unit": 16.8, "static_permittivity_tensor": [[15.8, 0.7, -0.6], [0.7, 13.6, 2.7], [-0.6, 2.7, 12.5]], "electronic_permittivity_tensor": [[4.37, 0.14, 0.12], [0.14, 4.07, 0.04], [0.12, 0.04, 4.18]], "born_charges_e": [{"site": "Li", "mean": 1.29, "tensor": [[1.24, -0.11, 0.03], [0.04, 1.46, 0.12], [-0.18, 0.19, 1.15]]}, {"site": "Co", "mean": 2.68, "tensor": [[2.12, 0.44, -0.38], [0.05, 3.06, 0.16], [0.34, 0.27, 2.86]]}, {"site": "W", "mean": 5.72, "tensor": [[6.71, 0.32, 0.36], [0.3, 4.79, 0.03], [0.05, -0.13, 5.66]]}, {"site": "O1", "mean": -1.94, "tensor": [[-1.41, -0.69, 0.32], [-0.82, -2.85, 1.08], [0.39, 1.12, -1.58]]}, {"site": "O2", "mean": -2.33, "tensor": [[-2.87, 0.82, -0.72], [0.7, -1.59, -0.35], [-0.57, -0.25, -2.55]]}, {"site": "O3", "mean": -2.02, "tensor": [[-2.99, 0.23, 0.98], [0.31, -1.58, 0.01], [0.95, 0.07, -1.51]]}, {"site": "O4", "mean": -2.04, "tensor": [[-1.75, -0.8, -0.77], [-0.55, -1.77, -0.97], [-0.8, -1.13, -2.61]]}], "infrared_active_frequencies_cm-1": [155, 173, 207, 239, 269, 273, 289, 316, 351, 368, 384, 411, 455, 468, 548, 724, 796, 899], "permittivity_that_each_adds": [1.28, 0.48, 0.65, 0.76, 1.22, 1.0, 0.16, 0.37, 0.3, 0.92, 0.26, 0.4, 0.2, 0.23, 0.76, 0.33, 0.35, 0.1], "other_optical_frequencies_cm-1": [111, 140, 189, 222, 264, 279, 311, 330, 365, 389, 420, 435, 472, 553, 611, 752, 774, 909], "highest_polar_longitudinal_frequency_cm-1": 964}, "measured": ["Measured: highest zone-centre phonon 910 cm⁻¹ (powder, infrared absorption)."], "structure": {"cell": {"a": 4.924, "b": 5.623, "c": 5.865, "alpha": 108.88, "beta": 91.54, "gamma": 115.61}, "sites": [["Li", "2i", 0.4692, 0.9301, 0.2549], ["Co", "1a", 0, 0, 0], ["W", "2i", 0.2366, 0.4657, 0.6658], ["O", "2i", 0.0137, 0.7522, 0.1922], ["O", "2i", 0.0507, 0.7215, 0.6663], ["O", "2i", 0.4571, 0.2769, 0.5432], ["O", "2i", 0.4697, 0.2414, 0.0781]], "relaxed_in": "r²SCAN+U (U = 2.3 eV on Co and 3 eV on W)", "starting_structure": "a measured one from the Crystallography Open Database"}, "ground_state": {"method": "r²SCAN+U", "program": "dft", "energy_above_hull_meV_per_atom": 0, "magnetic_order": "antiferromagnetic"}, "notes_on_the_results": {"notes": ["Of the 9.77 that the ions add to the mean permittivity, 1.28 comes from the vibration at 155 cm⁻¹ (kinetic energy 85% Co), 1.22 from that at 269 cm⁻¹ (62% O and 27% Li) and 1.00 from that at 273 cm⁻¹ (49% O, 26% Co and 21% Li). The polar vibrations' mean frequency, weighted by what each adds and taken over inverse squares, is 253 cm⁻¹.", "The lowest optical vibration's kinetic energy is 88% W, and the highest one's 96% O.", "The structure's symmetry forbids piezoelectricity.", "For comparison, the crystal was relaxed again and calculated wholly in PBEsol, with a U of 3.32 eV on Co and 6.2 eV on W. Its volume there is 0.5% smaller. Its gap on the k-mesh is then 2.84 eV. That gives a mean electronic permittivity of 4.82 and a static one of 15.2, with the lowest vibration at 110 cm⁻¹. That relaxation, and any run in PBEsol with phonons or Berry phases, count in this record's times, but not in its values."]}, "run_times": {"this_property": ["r²SCAN+U finite-difference Γ-point phonons with their ground state (26 atoms, 36 k-points, spin-polarised): 7.0 min on 16 vCPUs (AMD EPYC).", "r²SCAN+U single point with Berry-phase polarisation, 40 runs (26 atoms, 48 k-points, spin-polarised): 12 to 39 s each on 16 vCPUs, summing to 18 min.", "HSE06 single point (26 atoms, 12 k-points, spin-polarised): 3.7 min on 16 vCPUs (AMD EPYC).", "HSE06 DFPT permittivity and Born charges with their ground state (26 atoms, 12 k-points, further k-points of its own for the field's response, spin-polarised): 4.6 min on 16 vCPUs (AMD EPYC).", "PBEsol+U single point, 3 runs (26 atoms, spin-polarised): from 8 s (36 k-points) to 22 s (160 k-points) on 16 vCPUs (AMD EPYC), summing to 40 s.", "PBEsol+U search for the lowest filling of the orbitals (26 atoms, 12 k-points, spin-polarised, light settings): 40 s on 4 vCPUs (AMD EPYC).", "PBEsol+U relaxation (26 atoms, 36 k-points, spin-polarised, 7 steps): 17 s on 16 vCPUs (AMD EPYC).", "PBEsol+U single point with band energies, 2 runs (26 atoms, 160 k-points, spin-polarised): 22 s (bands at 22 k-points) and 34 s (bands at 143 k-points) on 16 vCPUs (AMD EPYC).", "PBEsol+U DFPT Γ-point phonons, permittivity and Born charges with their ground state (26 atoms, 60 k-points, further k-points of its own for the field's response, spin-polarised): 5.0 min on 16 vCPUs (AMD EPYC).", "Together these used 11 vCPU-hours."]}}